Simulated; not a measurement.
{"fragment": "cyclo[CH2CH2CH2CH2CH2CH]", "formula": "C6H11", "face": "γ-TiAl(110)", "about": "Part of a network of reactions for the thermal atomic layer deposition of TiAl on itself. The slab was cut from the crystal at rev-vdW-DF2's lattice (a = 2.808, c = 4.064 Å), and is 8.4 Å thick, with its lowest 57% of atoms held and Al outermost. Its indices are those of the usual four-atom cell, whose a is √2 times that one. In rev-vdW-DF2 it had the lowest surface energy, by only 1 to 3%, of 8 endings of 5 low-index faces that aren't polar, each in its smallest cell, at chemical potentials midway between those of the film's equilibria with its two neighbouring solids. In rev-vdW-DF2's tests of this slab with Cl, CO and an adatom, a finer k-mesh than the energies' moved an energy of adsorption by up to 0.02 eV (1.3%), a wider cell (where the site was the same) by 0.02 eV (1.4%), and more held layers by 0.09 eV (6.0%), where the percentages are of those energies' mean size. The film is taken to be this form of the crystal, though it may grow in another, or be amorphous. The clean slab has no moment in rev-vdW-DF2, but r²SCAN+rVV10 has a magnetic state that is 5 meV an atom lower, which isn't used.", "method": "Plane-wave PAW DFT. rev-vdW-DF2 made the structures and vibrations, from starts that learned potentials proposed, and r²SCAN+rVV10, optB88-vdW and RPBE are single points on those structures. optB88-vdW is close kin to rev-vdW-DF2, so their agreement shows little, and RPBE has no dispersion, so it binds large fragments too weakly. A star marks what is adsorbed. Each fragment is alone in its cell on a clean face, where a film that grows is crowded and rough. Energies are electronic, with no zero-point energy unless they say so. The slab is Al48Ti36, with its lowest 48 atoms held, in a cell of 1.37 nm² by 27.5 Å, with a dipole correction. Its k-mesh is 2×2 shifted for structures and 3×3 for energies, which are extrapolated from a Gaussian smearing of 0.2 eV. Each energy had a search for lower electronic states. rev-vdW-DF2's also tested for a magnet, and the other methods have spin only where it found one. Free molecules and solids were relaxed in rev-vdW-DF2 too, in cells and meshes of their own, and each method has one cutoff for them and the slab. Atoms count as bonded within 1.22 times the sum of their covalent radii plus 0.1 Å, and hollows of different stacking aren't told apart. Wavenumbers are with the slab held still, so by the reduced mass the stretch of a bond to one of its atoms is too low, by up to about half where that atom is much the lighter.", "search": "The learned potential PET-MAD relaxed 112 starts, which were made by docking it at random sites. It then tried 96 changes to the lowest. Another learned potential relaxed 144 more starts. DFT relaxed 5 of the proposed structures.", "known_errors": ["Against 9 binding energies of H, O and small molecules on Ru, Rh and Ir, derived from measurements, the mean absolute error was 0.33 eV (29% of the mean size) in rev-vdW-DF2, 0.49 (43%) in r²SCAN+rVV10, 0.33 (29%) in optB88-vdW and 0.29 (25%) in RPBE. In rev-vdW-DF2, all of them were too strong. RPBE's error is mostly that of NH₃ and two alkanes, which it binds too weakly or not at all. In rev-vdW-DF2, 7 differences between them of over 0.2 eV (0.61 on average) were 25% off, and 100% had the right sign. So rev-vdW-DF2 missed our pass mark (0.2 eV and 25%, with differences under 50% off and 85% right in sign). Trends between faces are barely tested. No measured case had a halogen, a precursor or a large ligand, or was on Mo or a compound.", "A random 75 early fragments were searched again, about three times as hard and from another seed. In rev-vdW-DF2 that found a state over 0.1 eV lower (3% of a mean formation energy) in 6 of them, by at most 0.8 eV. The larger ones among them had had about 50 to 65 starts on PET-MAD, where later ones have 112."], "formation_energy_eV": {"reaction": "6 CH4(g) → cyclo[CH2CH2CH2CH2CH2CH]* + 6.5 H2(g)", "rev-vdW-DF2": 4.21, "r²SCAN+rVV10": 4.84, "optB88-vdW": 4.12, "RPBE": 5.71, "range": "1.59 eV, 34% of their mean size (0.72 eV without RPBE)", "signs": "agree"}, "in_rev-vdW-DF2": {"bonded": "C to 1 Al", "bonds_to_the_slab_Å": {"C1–Al(s)": [2.03]}, "own_bonds_Å": {"C1–C3": 1.53, "C3–C6": 1.53, "C6–C9": 1.53, "C9–C12": 1.53, "C1–C15": 1.53, "C12–C15": 1.53}, "bader_charge_e": -0.72, "bader_charges_e": {"C1": -0.59, "C3": 0.04, "C6": 0.05, "C9": 0.05, "C12": 0.05, "C15": 0.04}, "work_function_eV": {"clean": 4.29, "with_it": 4.33}, "largest_move_of_a_slab_atom_Å": 0.32, "structure_Å": "C1 0.00 0.00 2.35; H2 -0.54 0.93 2.63; C3 -0.77 -1.19 2.93; H4 -1.80 -1.22 2.54; H5 -0.30 -2.14 2.60; C6 -0.79 -1.18 4.47; H7 -1.35 -0.30 4.81; H8 -1.32 -2.07 4.85; C9 0.63 -1.13 5.03; H10 1.16 -2.06 4.76; H11 0.61 -1.09 6.14; C12 1.40 0.07 4.48; H13 0.93 1.01 4.83; H14 2.44 0.08 4.87; C15 1.41 0.06 2.94; H16 1.95 0.95 2.57; H17 1.99 -0.82 2.60; Al(s) 0.01 0.02 0.32"}, "run_times": ["a search for a fragment's poses with the learned potential PET-MAD (101 atoms): 571 s on 16 vCPUs (AMD EPYC).", "relaxations with a learned potential, and not DFT (101 atoms): 20 s on one shared H100.", "rev-vdW-DF2 relaxation of a slab, 6 runs (84 to 101 atoms): 24 to 963 s each on 16 vCPUs (AMD EPYC, Intel Xeon).", "rev-vdW-DF2 single point on a slab, with a search for lower electronic states, 3 runs (84 to 101 atoms): 22 to 342 s each on 16 vCPUs (AMD EPYC).", "r²SCAN+rVV10 single point on a slab, with a search for lower electronic states, 2 runs (84 to 101 atoms): 122 to 175 s each on 16 vCPUs (AMD EPYC).", "optB88-vdW single point on a slab, with a search for lower electronic states, 2 runs (84 to 101 atoms): 37 to 49 s each on 16 vCPUs (AMD EPYC).", "RPBE single point on a slab, with a search for lower electronic states, 2 runs (84 to 101 atoms): 27 to 52 s each on 16 vCPUs (AMD EPYC).", "rev-vdW-DF2 force constants of an adsorbate by finite differences in the DFT code, 3 runs (101 atoms): 432 to 722 s each on 16 vCPUs (AMD EPYC, Intel Xeon)."]}